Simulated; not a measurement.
{"material": "amorphous SiO₂/largely crystalline HfO₂ with an oxide layer of 50% Sc and 50% Te", "family": "dipole layers between amorphous silica and largely crystalline hafnia", "design": {"dopant": "Sc", "codopant": "Te", "share": 50}, "added_cations_1e14_per_cm2": {"Sc": 3.63, "Te": 3.63}, "method": "Learned potentials made this structure. NEP89 quenched the two films, and PET-MAD relaxed them, and then, with every mass set to 25 u, melted the middle of the stack at 5000 K, held it at 3200 K for 4.5 ps, cooled it to 1400 K in 9 ps and then to 100 K, and relaxed it. r²SCAN at 500 eV (PAW, Γ point, dipole correction) then relaxed it for up to 12 steps, towards 0.12 eV/Å. Atoms tagged 0 stayed where the potentials put them, and those tagged 2 moved as one body. The undoped stacks' and crystalline oxides' values were calculated beforehand in the DFT code, with the same PAW files. A threshold shift is the vacuum step of a blank, which is the same stack with a layer of HfO₂, less this stack's.", "check_against_measurements": "This method missed its check: for six elements, differences between mean shifts were 0.32 V off, where 0.25 was allowed and predicting no change gives 0.44. That supports a large change's direction, and not its size. The other quantities are unchecked. Measured with Sc alone, in other stacks: −0.05 V for a whole film of its oxide, with fixed charge taken out (Adachi et al., ECS Transactions 11(4), 157, 2007). No measured shift was compared for Te.", "limits": "There is no silicon channel, gate metal or fixed charge, and the layer was put at the interface by hand. The potentials have no explicit long-range electrostatics. PET-MAD's energies favour large dipoles more than r²SCAN's do, so it probably exaggerates differences between layers. The slab's free faces can set its gap. The melt's height is fixed by an assumed volume for each oxide, which the added thickness mostly repeats.", "note": "This is one small glass. Its step scatters from glass to glass by 0.6 to 1.2 V, depending on the layer, so only the mean of many is a prediction. A state's shares are as the DFT code divides it among the atoms, and another division would give other shares.", "zero_of_the_shifts": "The blank only adds HfO₂ to HfO₂, which should shift nothing, yet its vacuum step lies 0.26 ± 0.05 V from that of the stack with no layer, for an unknown cause. So the zero of these shifts is unsure by about that much, and those from the blank were mostly more negative than the measured ones.", "threshold_shift_of_all_cells_V": {"mean": -0.511, "standard_error": 0.065, "cells": 126, "mean_from_the_stack_with_no_layer": -0.248}, "r2SCAN": {"vacuum_step_hafnia_less_silica_eV": -1.34, "slab_gap_eV": 2.98, "highest_filled_state_shares": {"Si": 0.02, "O": 0.79, "Hf": 0.02, "Te": 0.16, "Sc": 0.0}, "lowest_empty_state_shares": {"Si": 0.03, "O": 0.46, "Hf": 0.01, "Te": 0.44, "Sc": 0.06}, "threshold_shift_V": -0.743, "largest_force_left_eV_per_angstrom": 0.073, "dopants": {"Sc": {"effective_coordination_number": 4.93, "oxygen_bond_angstrom": 2.066, "share_of_its_oxygens_on_Si": 0.11, "share_of_its_oxygens_on_Hf": 0.78}, "Te": {"effective_coordination_number": 3.51, "oxygen_bond_angstrom": 1.934, "share_of_its_oxygens_on_Si": 0.4, "share_of_its_oxygens_on_Hf": 0.53}}, "Si_O_Si_bridges": 42, "oxygens_on_one_Si": 12, "O_O_bonds": 0}, "structure_from_the_learned_potentials": {"cell_angstrom": [10.5, 10.5, 29.0], "elements": "Si Si Si O O Si O Si O O O O O Si O Si O Si O O O Si O O Si O O O O O Si Si Si O Si Si O Si O O O O Si O Si O O O O O Si Si O O O Si Si O O O Si O O Si O O O O O O O O Hf O O O Hf O O O O O O O O O O O Hf Hf O O O O Hf O Hf Hf Hf Hf Hf O O O O Hf O Hf O Hf Hf O O O O Hf O O Hf O Hf Hf Hf O O Hf Hf O Hf Hf O O O O Hf O O O O O O O O O Te O Sc O O Te O O O Sc Te O Sc O O Sc O O O Te O O", "tags": "1000001001111010101000100000111111001100000110100011111111101111011010001222122122122221111112211121212112121222112111222112211122122121112212211111111111111111111111", "positions_angstrom": [[7.624, 6.925, 11.411], [4.351, 6.326, 8.646], [2.448, 8.462, 7.797], [2.838, 4.144, 5.957], [7.627, 9.33, 5.099], [5.653, 1.527, 7.546], [5.278, 0.63, 8.819], [7.677, 0.293, 5.794], [6.146, 0.677, 6.227], [1.214, 7.672, 11.786], [10.496, 5.445, 12.574], [4.074, 6.147, 10.24], [6.171, 7.622, 11.532], [7.079, 5.138, 5.899], [8.706, 10.234, 11.568], [1.261, 4.443, 6.207], [1.653, 3.487, 10.018], [0.442, 7.311, 6.148], [4.339, 9.446, 10.696], [1.574, 8.473, 6.414], [0.241, 3.421, 5.406], [9.214, 2.897, 5.722], [9.71, 4.065, 10.332], [8.537, 1.519, 5.063], [8.112, 7.9, 5.729], [5.745, 7.101, 8.488], [7.882, 7.853, 7.35], [10.353, 6.924, 7.598], [2.565, 5.35, 12.17], [0.696, 10.371, 10.77], [0.145, 7.498, 9.095], [9.635, 10.181, 10.253], [9.317, 4.531, 11.873], [0.52, 6.09, 9.834], [7.291, 6.694, 8.339], [4.309, 4.074, 6.636], [8.172, 9.8, 14.159], [8.947, 9.309, 12.886], [3.362, 9.729, 8.145], [4.557, 2.524, 6.948], [8.149, 4.062, 5.338], [8.451, 0.153, 7.211], [8.473, 1.536, 8.08], [9.611, 8.683, 9.59], [3.984, 10.461, 9.473], [7.405, 5.312, 7.491], [1.506, 8.363, 9.086], [3.285, 7.091, 7.711], [7.002, 2.208, 8.15], [9.685, 7.836, 5.295], [5.039, 8.713, 12.049], [1.371, 6.281, 12.7], [7.964, 6.728, 9.801], [5.175, 5.132, 12.64], [2.255, 2.219, 12.249], [2.585, 2.428, 13.824], [2.766, 2.605, 10.757], [9.213, 0.995, 9.421], [9.316, 1.82, 15.774], [4.376, 4.826, 8.07], [4.041, 5.104, 11.512], [7.928, 5.399, 11.9], [4.064, 3.558, 10.911], [0.547, 4.495, 9.425], [0.984, 4.418, 7.826], [3.067, 1.195, 10.01], [3.982, 3.184, 14.141], [9.368, 2.627, 7.32], [5.397, 6.429, 18.067], [7.318, 6.586, 5.165], [1.026, 5.926, 5.569], [5.529, 4.662, 5.71], [9.916, 3.366, 14.829], [3.764, 6.39, 22.115], [6.251, 1.144, 23.874], [3.764, 9.89, 22.116], [1.107, 6.626, 19.843], [6.294, 6.391, 21.917], [1.046, 6.386, 21.938], [9.782, 10.062, 18.148], [6.25, 4.642, 23.871], [3.452, 1.137, 23.934], [5.116, 1.19, 20.335], [8.691, 8.138, 23.937], [1.006, 4.637, 23.894], [6.251, 8.147, 23.867], [9.021, 2.884, 22.122], [0.277, 6.138, 18.138], [6.157, 9.907, 19.765], [0.576, 9.886, 19.7], [2.823, 3.289, 19.342], [9.907, 8.03, 16.177], [7.761, 4.767, 19.867], [6.293, 9.897, 21.913], [2.303, 6.388, 23.517], [4.674, 6.097, 15.461], [6.669, 2.908, 19.678], [8.738, 1.312, 17.606], [10.138, 1.135, 22.417], [6.382, 10.214, 14.884], [7.544, 9.889, 23.502], [2.994, 6.096, 19.35], [1.048, 9.889, 21.936], [2.029, 8.469, 19.341], [5.172, 8.039, 20.262], [2.303, 2.886, 23.517], [0.054, 9.495, 13.343], [10.136, 4.635, 22.42], [7.944, 6.292, 17.78], [7.544, 6.388, 23.504], [2.303, 9.888, 23.518], [9.02, 9.886, 22.12], [10.238, 8.088, 20.336], [5.203, 2.9, 18.338], [6.296, 2.887, 21.914], [0.951, 2.661, 19.801], [3.823, 8.034, 12.879], [4.626, 9.874, 18.444], [7.544, 2.885, 23.503], [3.451, 8.138, 23.934], [4.882, 4.64, 22.398], [8.369, 8.534, 17.228], [9.266, 4.672, 18.304], [1.048, 2.882, 21.935], [3.766, 2.889, 22.118], [6.668, 6.532, 19.658], [6.425, 6.073, 16.209], [6.735, 4.394, 15.013], [4.881, 8.142, 22.396], [4.883, 1.14, 22.397], [3.49, 1.446, 16.74], [1.007, 8.139, 23.894], [8.69, 4.635, 23.935], [10.331, 2.83, 18.192], [10.137, 8.138, 22.419], [10.208, 1.15, 20.378], [6.9, 7.953, 15.86], [7.847, 3.156, 17.952], [1.007, 1.139, 23.894], [8.693, 1.134, 23.936], [7.479, 8.419, 19.169], [9.021, 6.387, 22.125], [3.45, 4.639, 23.932], [7.456, 1.019, 19.344], [3.989, 4.586, 18.528], [2.591, 7.592, 16.692], [0.691, 6.666, 16.202], [5.741, 9.784, 13.011], [1.36, 3.14, 14.57], [2.761, 10.459, 15.95], [4.324, 9.488, 15.442], [8.665, 7.806, 12.315], [1.962, 0.85, 19.267], [3.841, 1.328, 18.752], [1.584, 9.485, 12.21], [7.488, 10.359, 16.79], [3.528, 7.439, 14.848], [0.057, 4.627, 20.18], [9.129, 3.355, 12.967], [3.732, 7.95, 18.442], [2.6, 0.808, 14.236], [6.141, 1.634, 14.724], [1.623, 6.691, 14.26], [5.882, 3.348, 13.664], [9.825, 4.867, 16.117], [5.16, 4.72, 20.113]]}, "structure_after_r2SCAN": {"cell_angstrom": [10.5, 10.5, 29.0], "elements": "Si Si Si O O Si O Si O O O O O Si O Si O Si O O O Si O O Si O O O O O Si Si Si O Si Si O Si O O O O Si O Si O O O O O Si Si O O O Si Si O O O Si O O Si O O O O O O O O Hf O O O Hf O O O O O O O O O O O Hf Hf O O O O Hf O Hf Hf Hf Hf Hf O O O O Hf O Hf O Hf Hf O O O O Hf O O Hf O Hf Hf Hf O O Hf Hf O Hf Hf O O O O Hf O O O O O O O O O Te O Sc O O Te O O O Sc Te O Sc O O Sc O O O Te O O", "tags": "1000001001111010101000100000111111001100000110100011111111101111011010001222122122122221111112211121212112121222112111222112211122122121112212211111111111111111111111", "positions_angstrom": [[7.538, 6.862, 11.388], [4.351, 6.326, 8.646], [2.448, 8.462, 7.797], [2.838, 4.144, 5.957], [7.627, 9.33, 5.099], [5.653, 1.527, 7.546], [5.274, 0.636, 8.826], [7.677, 0.293, 5.794], [6.146, 0.677, 6.227], [1.016, 7.625, 11.677], [10.343, 5.333, 12.442], [4.016, 6.146, 10.218], [6.079, 7.536, 11.471], [7.079, 5.138, 5.899], [8.617, 10.141, 11.522], [1.261, 4.443, 6.207], [1.483, 3.372, 9.974], [0.442, 7.311, 6.148], [4.277, 9.383, 10.623], [1.574, 8.473, 6.414], [0.241, 3.421, 5.406], [9.214, 2.897, 5.722], [9.552, 4.032, 10.187], [8.537, 1.519, 5.063], [8.112, 7.9, 5.729], [5.745, 7.101, 8.488], [7.882, 7.853, 7.35], [10.353, 6.924, 7.598], [2.402, 5.292, 12.022], [0.627, 10.355, 10.764], [0.145, 7.47, 9.102], [9.576, 10.146, 10.232], [9.158, 4.433, 11.744], [0.464, 6.035, 9.814], [7.291, 6.694, 8.339], [4.309, 4.074, 6.636], [8.015, 9.77, 14.096], [8.832, 9.244, 12.864], [3.362, 9.729, 8.145], [4.557, 2.524, 6.948], [8.149, 4.062, 5.338], [8.451, 0.153, 7.211], [8.473, 1.536, 8.08], [9.601, 8.662, 9.55], [3.971, 10.458, 9.456], [7.405, 5.312, 7.491], [1.515, 8.325, 9.094], [3.285, 7.091, 7.711], [7.002, 2.208, 8.15], [9.685, 7.836, 5.295], [4.926, 8.609, 11.953], [1.193, 6.207, 12.538], [7.961, 6.726, 9.795], [5.014, 5.047, 12.593], [2.129, 2.192, 12.173], [2.412, 2.346, 13.753], [2.653, 2.56, 10.694], [9.181, 0.984, 9.426], [9.04, 1.704, 15.581], [4.376, 4.826, 8.07], [3.909, 5.062, 11.441], [7.782, 5.314, 11.828], [3.933, 3.537, 10.8], [0.451, 4.449, 9.38], [0.984, 4.418, 7.826], [3.017, 1.159, 9.973], [3.801, 3.106, 14.082], [9.368, 2.627, 7.32], [5.131, 6.313, 17.824], [7.318, 6.586, 5.165], [1.026, 5.926, 5.569], [5.529, 4.662, 5.71], [9.708, 3.237, 14.669], [3.438, 6.329, 21.832], [5.925, 1.083, 23.591], [3.438, 9.828, 21.833], [0.82, 6.568, 19.579], [5.968, 6.329, 21.634], [0.721, 6.325, 21.655], [9.521, 9.957, 17.897], [5.924, 4.58, 23.588], [3.126, 1.075, 23.651], [4.812, 1.133, 20.058], [8.365, 8.077, 23.654], [0.68, 4.576, 23.611], [5.925, 8.085, 23.584], [8.695, 2.822, 21.839], [-0.008, 6.078, 17.887], [5.866, 9.855, 19.476], [0.301, 9.816, 19.455], [2.536, 3.227, 19.069], [9.632, 7.928, 15.923], [7.46, 4.708, 19.628], [5.967, 9.836, 21.63], [1.977, 6.326, 23.234], [4.426, 5.972, 15.297], [6.367, 2.857, 19.422], [8.482, 1.23, 17.422], [9.812, 1.074, 22.134], [6.181, 10.137, 14.773], [7.218, 9.827, 23.219], [2.699, 6.02, 19.09], [0.722, 9.827, 21.653], [1.752, 8.402, 19.12], [4.856, 7.979, 19.984], [1.977, 2.824, 23.234], [-0.053, 9.432, 13.301], [9.81, 4.574, 22.137], [7.688, 6.246, 17.548], [7.218, 6.327, 23.221], [1.977, 9.826, 23.235], [8.694, 9.825, 21.837], [9.933, 8.021, 20.054], [4.916, 2.875, 18.065], [5.97, 2.825, 21.631], [0.668, 2.594, 19.529], [3.698, 7.903, 12.733], [4.32, 9.82, 18.177], [7.218, 2.823, 23.22], [3.125, 8.076, 23.65], [4.556, 4.578, 22.115], [8.129, 8.442, 17.023], [8.99, 4.6, 18.06], [0.722, 2.82, 21.652], [3.44, 2.827, 21.835], [6.376, 6.463, 19.425], [6.196, 6.001, 15.979], [6.541, 4.29, 14.85], [4.555, 8.08, 22.113], [4.558, 1.078, 22.114], [3.225, 1.388, 16.506], [0.681, 8.078, 23.611], [8.364, 4.573, 23.652], [10.076, 2.774, 17.913], [9.811, 8.076, 22.136], [9.898, 1.09, 20.083], [6.634, 7.894, 15.637], [7.582, 3.074, 17.738], [0.682, 1.078, 23.611], [8.368, 1.073, 23.653], [7.184, 8.346, 18.949], [8.695, 6.326, 21.842], [3.124, 4.578, 23.649], [7.168, 0.962, 19.144], [3.692, 4.529, 18.244], [2.33, 7.525, 16.49], [0.433, 6.58, 15.967], [5.593, 9.696, 12.911], [1.166, 3.022, 14.499], [2.535, 10.362, 15.787], [4.089, 9.402, 15.28], [8.544, 7.722, 12.342], [1.671, 0.789, 19.008], [3.543, 1.294, 18.501], [1.465, 9.401, 12.166], [7.191, 10.267, 16.675], [3.328, 7.354, 14.695], [-0.253, 4.557, 19.907], [8.978, 3.222, 12.794], [3.454, 7.878, 18.227], [2.405, 0.705, 14.083], [5.918, 1.558, 14.629], [1.44, 6.626, 14.087], [5.673, 3.233, 13.539], [9.557, 4.777, 15.891], [4.84, 4.656, 19.847]]}, "run_times": ["melt and quench of 2 cells with the learned potential PET-MAD, 64 runs (166 atoms): 2,055 to 4,814 s each on 4 vCPUs (AMD EPYC, Intel Xeon).", "r²SCAN relaxation, 128 runs (166 atoms): 116 to 928 s each on 16 vCPUs (AMD EPYC, Intel Xeon).", "HSE06 single point, 4 runs (166 atoms): 445 to 542 s each on 16 vCPUs (AMD EPYC)."]}